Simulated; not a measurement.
{"formula": "Nb2Ni3Ru3", "space_group": "Pmmm", "property": "plasma frequency and Fermi velocity", "method": {"name": "r²SCAN", "program": "The DFT code and BoltzTraP2 26.3.1", "known_error": "In our tests on 28 metals, its plasma frequencies missed the measured ones by 13% in the median and were mostly too high, most of all in the magnets Fe and FeSn, at 1.7 and 2.6 times the measured."}, "notes": ["BoltzTraP2 interpolated the bands from 810 irreducible k-points. The sums over the Fermi surface are at 300 K, without spin–orbit coupling. The plasma frequency is Drude's, unscreened. All electrons are taken to have one mean free path λ, which isn't calculated. Correlations that make electrons heavier are left out.", "These are the figures of the magnetic order that is given, and can change much with that order."], "caution": "The crystal's structure or ground state is in some doubt; see the notes after the results.", "values": {"plasma_frequency_eV": 4.53, "rms_fermi_velocity_1e5_m_per_s": 3.95, "resistivity_times_mean_free_path_1e-16_ohm_m2": 10.7, "lowest_plasma_frequency_eV": 3.45, "highest_plasma_frequency_eV": 5.13, "resistivity_times_mean_free_path_along_best_axis_1e-16_ohm_m2": 7.88, "resistivity_times_mean_free_path_along_worst_axis_1e-16_ohm_m2": 19.7, "spin_polarisation_of_current_percent": 4}, "structure": {"cell": {"a": 3.775, "b": 3.831, "c": 7.362}, "sites": [["Nb", "2q", 0, 0, 0.2472], ["Ni", "1e", 0, 0.5, 0], ["Ni", "2t", 0.5, 0.5, 0.2451], ["Ru", "1b", 0.5, 0, 0], ["Ru", "1d", 0.5, 0, 0.5], ["Ru", "1g", 0, 0.5, 0.5]], "relaxed_in": "r²SCAN", "starting_structure": "a calculated one from the Alexandria database"}, "ground_state": {"method": "r²SCAN", "program": "dft", "energy_above_hull_meV_per_atom": 3, "magnetic_order": "ferromagnetic", "kind_of_order_is_decided_in_this_method": false}, "notes_on_the_results": {"notes": ["The plasma frequency is 5.13 eV along b, 4.84 along a and 3.45 along c, with a root mean square of 4.53.", "The resistivity times λ is 7.88 × 10⁻¹⁶ Ω m² along b, 9.63 along a and 19.7 along c, with a harmonic mean of 10.7.", "The mean plasma frequency is 3.27 eV for the majority spin and 3.14 eV for the minority spin, which add in squares. In these sums the two spins have 0.34 and 0.33 states per eV and atom, with root-mean-square velocities of 3.98 and 3.92 × 10⁵ m/s. With one relaxation time, the current's spin polarisation is 4%, in favour of the majority spin.", "The remaining notes are on the crystal's structure and ground state.", "The magnetic order is undecided, since the lowest states are too close to rank with confidence. DFT often gives a metal weak moments that the real one lacks, so this one's may not be real."]}, "run_times": {"this_property": ["r²SCAN single point with band energies, 6 runs (8 atoms, 810 k-points, spin-polarised): from 22 s (bands at 132 k-points) to 30 s (bands at 320 k-points) on 16 vCPUs (AMD EPYC), summing to 2.4 min.", "BoltzTraP2, band interpolation and Boltzmann transport, 3 runs (8 atoms, 16 bands): from 7 s (132 irreducible k-points) to 11 s (810 irreducible k-points) on 4 vCPUs (AMD EPYC), summing to 27 s.", "Together these used 41 vCPU-minutes."]}}